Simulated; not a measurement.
{"formula": "Tl3AgCr4O14", "space_group": "C2/c", "property": "refractive index and optical absorption", "method": {"name": "r²SCAN by independent particles, moved to HSE06's gap, without excitons, local fields, phonons or spin–orbit coupling", "program": "dft", "known_error": "In our tests on 54 crystals with direct gaps over 1.2 eV, it missed the refractive index measured below the gap by 3% on average, while Abbe numbers were about a quarter too high, and absorption near the edge was often only half the measured."}, "notes": ["If p, d or f levels of Tl form a band edge, spin–orbit coupling mixes them, which can brighten a weak or forbidden transition, though not one that parity forbids.", "The chromate ion also absorbs light below this gap, by an excitation within the ion, so the gap is no edge of absorption. The onsets and the Abbe number are then too high, and the index too low.", "The onsets share the error of HSE06's gap. We have no test on chromates, and in our tests on 35 oxides of other early transition metals with wide gaps, HSE06 lay 1.0 eV above the measured edge of absorption on average.", "Coordinates of k are in the reciprocal axes of the conventional cell.", "The remaining notes are on the crystal's structure and ground state.", "The gap in r²SCAN is typically 20 to 30% too narrow, by our tests."], "values": {"refractive_index_at_long_wavelengths": 2.29, "electronic_permittivity": 5.22, "refractive_index_at_589_nm": 2.47, "refractive_index_at_589_nm_by_polarisation": {"at 15° from c": 2.32, "along b": 2.41, "at 32° from a": 2.66}, "birefringence_at_long_wavelengths": 0.203, "birefringence_at_589_nm": 0.339, "abbe_number": 7.0, "onset_of_direct_absorption_at_1_per_μm_eV": 2.86, "onset_above_band_gap_eV": 0.01, "onset_of_direct_absorption_at_10_per_μm_eV": 2.92, "direct_absorption_at_589_nm_per_μm": 0, "efficiency_of_an_ideal_solar_cell_0.5_μm_thick_by_direct_absorption_percent": 6.2}, "structure": {"cell": {"a": 10.281, "b": 10.426, "c": 13.505, "beta": 106.71}, "sites": [["Tl", "4e", 0, 0.0362, 0.25], ["Tl", "8f", 0.0674, 0.3167, 0.0041], ["Ag", "4e", 0, 0.4398, 0.25], ["Cr", "8f", 0.201, 0.0708, 0.5471], ["Cr", "8f", 0.206, 0.26, 0.7453], ["O", "8f", 0.1297, 0.2561, 0.2183], ["O", "8f", 0.1333, 0.437, 0.414], ["O", "8f", 0.1406, 0.0718, 0.0368], ["O", "8f", 0.142, 0.1561, 0.6395], ["O", "8f", 0.1506, 0.1435, 0.4383], ["O", "8f", 0.1491, 0.2134, 0.8386], ["O", "8f", 0.1615, 0.4064, 0.7128]], "relaxed_in": "r²SCAN", "starting_structure": "a calculated one from the Materials Project"}, "ground_state": {"method": "r²SCAN", "program": "dft", "energy_above_hull_meV_per_atom": 0, "magnetic_order": "none"}, "notes_on_the_results": {"notes": ["Every transition is moved up by 0.96 eV, which makes the least direct gap 2.86 eV, as in HSE06. That is also its band gap, to within 0.02 eV.", "The transition across r²SCAN's least direct gap, at the zone-boundary point k = (0.5, 0.5, 0), is weak: its Kane energy 2|p|²/m is 0.22 eV, as a mean over polarisations. The first transition at that point whose mean Kane energy is 1 eV or more lies 1.70 eV higher. But absorption is strong just above that gap, so the transition across the least direct gap doesn't describe the edge.", "The polarisations' onsets lie close together: their spread, from where one reaches 1 per μm to where all do, is 0.08 eV.", "Up to 10 eV, the mean ε₂, smoothed by 0.1 eV, has peaks of 3.7 at 3.1 eV, 6.0 at 4.6 eV, 4.9 at 6.7 eV and 5.8 at 8.7 eV.", "Sunlight (AM1.5G) offers 2.7 mA/cm² above the band gap of 2.85 eV, of which a film 500 nm thick on a mirror, with no reflection at its front, absorbs 2.6. With only the radiative loss of a perfect absorber with that gap, a film's efficiency would be 6.2%."]}, "run_times": {"this_property": ["HSE06 single point with band energies (44 atoms, 18 k-points, bands at 6 k-points): 93 s on 32 vCPUs (Intel Xeon).", "r²SCAN single point with independent-particle optics (44 atoms, 30 k-points, 380 bands, k·p interpolation between the k-points): 97 s on 16 vCPUs (Intel Xeon).", "r²SCAN single point with independent-particle optics (44 atoms, 30 k-points, 1 k-point for the optics, 105 empty bands): 57 s on 16 vCPUs (Intel Xeon).", "Together these used 91 vCPU-minutes."]}}